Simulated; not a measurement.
{"formula": "Ge3O4", "space_group": "P4_2/mbc", "property": "large polarons", "method": {"name": "r²SCAN, by Fröhlich's model and Feynman's solution of it, from the band masses, the Born charges and the vibrations at Γ", "program": "dft", "known_error": "In our tests on six simple semiconductors and halides, the electrons' coupling lay within 20% of the value that follows from measurements in five (listed by Devreese, arXiv:cond-mat/0004497) and was half of it in CuCl (whose measured phonon we took from memory), and holes, edges of d or f bands and compounds of Pb, Bi or Po weren't tested."}, "notes": ["Masses are in electron masses, at the polar phonons' energy from each band edge, and α is the Fröhlich coupling. The model leaves out short-range forces, which can trap a carrier whatever its α.", "The remaining notes are on the crystal's structure and ground state.", "The gap in r²SCAN is typically 20 to 30% too narrow, by our tests."], "caution": "The crystal's structure or ground state is in some doubt; see the notes after the results.", "structure": {"cell": {"a": 8.042, "c": 5.641}, "sites": [["Ge", "4d", 0, 0.5, 0.25], ["Ge", "8h", 0.148, 0.1674, 0], ["O", "8g", 0.3317, 0.8317, 0.25], ["O", "8h", 0.1023, 0.6203, 0]], "relaxed_in": "r²SCAN", "starting_structure": "a guess, made by putting other elements into another crystal's structure, and relaxing or resizing it with learned potentials"}, "values": {"electron_frohlich_coupling": 1.26, "electron_polaron_binding_meV": 84, "electron_polaron_mass_m_e": 0.49, "hole_frohlich_coupling": null, "hole_polaron_binding_meV": null, "hole_polaron_mass_m_e": null, "mean_longitudinal_polar_phonon_meV": 65}, "ground_state": {"method": "r²SCAN", "program": "dft", "energy_above_hull_meV_per_atom": 100, "magnetic_order": "none"}, "notes_on_the_results": {"notes": ["ε∞ is 4.81 and ε₀ is 14.5, and 1/ε∞ − 1/ε₀, as a mean over directions, is 0.139. The longitudinal polar modes that screen most lie between 35 and 84 meV.", "Electrons, at Γ: the conductivity mass is 0.39, and α uses ⟨√m⟩² = 0.38. Summed over the polar modes, α is 1.26, and with a mean phonon of 65 meV the length √(ħ/2mω) is 12.4 Å. The polaron is bound by 84.1 meV, and its mass is 0.49.", "Holes, at M: the conductivity mass is 1.9, and α uses ⟨√m⟩² = 2.2, over 2 bands. Summed over the polar modes, α is 3.08, and with a mean phonon of 65 meV the length √(ħ/2mω) is 5.2 Å. The polaron is bound by 209 meV, and its mass is 5.0. With the band's anisotropy, the coupling adds to the polaron's mass, to first order, as α = 4.51 would in a round band. The bands' mixing, which is left out, would make the polaron heavier. By direction and band, the masses run from about 0.78 to 19 or more, so one mass stands for them only roughly. So heavy a carrier, with so short a length, may really be a small polaron, which this model doesn't describe. Many carriers would lie further from the edge than the band was followed, so the conductivity mass and the polaron's mass are rough. None of these numbers for the holes counts as a value, since in r²SCAN another valley, or a flat stretch of the band, lies within 0.05 eV of their edge, and the model leaves that out.", "Each band within 0.12 eV of an edge is calculated out to 0.4 Å⁻¹ from it, and interpolated smoothly between the calculated directions. The conductivity mass is from the carriers' mean squared speed in those bands, by Boltzmann's weights. Their kT is set to two fifths of the phonons' energy, so that a parabolic band's current would be carried at that energy.", "For the coupling and the range of masses, a band is taken as a parabola in each direction, which understates α and the polaron's mass where it flattens further out. Where it doesn't reach the phonons' energy, the parabola is fitted where it comes nearest to that, and is rough. In the coupling, a split-off band counts by its Boltzmann factor at 300 K, or is left out if it's over 0.04 eV away and flat in some direction. A polaron's mass is the conductivity mass times the factor that Feynman's whole solution gives for the ellipsoid that best fits its band.", "The remaining notes are on the crystal's structure and ground state.", "The crystal's relaxation began in space group Pbam with 28 atoms in the primitive cell, and ended within 0.03 Å of the higher symmetry of space group P4_2/mbc.", "Learned potentials relaxed some other structures of this formula and put them higher, and DFT didn't calculate them, so one may still be lower."]}, "run_times": {"this_property": ["r²SCAN DFPT Γ-point phonons, permittivity and Born charges with their ground state (28 atoms, 48 k-points, further k-points of its own for the field's response): 97 s on 16 vCPUs (AMD EPYC).", "r²SCAN single point with band energies, 2 runs (28 atoms, 24 k-points, bands at 49 k-points): 9 to 11 s each on 16 vCPUs (AMD EPYC).", "Together these used 31 vCPU-minutes."]}}